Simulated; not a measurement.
{"formula": "Y3TaB7", "space_group": "Cmcm", "property": "Bader charges", "method": {"name": "r²SCAN, with Bader's analysis of the density", "program": "our DFT code", "known_error": "In our tests on over 100 crystals, our DFT code's and VASP's mean charges of an element differed by 0.01 e in the median, and by about 0.3 e at most, in perchlorates, where our DFT code's match a calculation with all the electrons."}, "notes": ["Sites are numbered by element in the order of the structure's list, and are given only where an element's atoms differ by 0.05 e or more.", "A Bader charge is not an oxidation state: in a salt it's usually smaller, and in an alloy it also counts how the atoms share the space.", "Our own script averages the atoms' charges, and gives any maximum of the density on a bond between two like atoms of a non-metal or metalloid to those atoms.", "Electrons between the atoms, as in an electride, count as an atom's unless the density has a maximum there.", "The values leave out spin–orbit coupling."], "structure": {"cell": {"a": 3.516, "b": 16.065, "c": 9.563}, "sites": [["Y", "4c", 0, 0.2444, 0.25], ["Y", "8f", 0, 0.1075, 0.559], ["Ta", "4c", 0, 0.0529, 0.25], ["B", "4c", 0, 0.4552, 0.25], ["B", "8f", 0, 0.2734, 0.5334], ["B", "8f", 0, 0.3656, 0.6457], ["B", "8f", 0, 0.4804, 0.592]], "relaxed_in": "r²SCAN", "starting_structure": "a calculated one from the Alexandria database"}, "values": {"mean_charges_e": {"Y": 1.65, "Ta": 1.31, "B": -0.89}, "charges_of_unlike_sites_e": {"B1": -1.24, "B2": -0.88, "B3": -0.83, "B4": -0.79}, "mean_basin_volumes_Å3": {"Y": 14.0, "Ta": 12.8, "B": 11.5}}, "ground_state": {"method": "r²SCAN", "program": "our DFT code", "energy_above_hull_meV_per_atom": 26, "magnetic_order": "none"}, "run_times": {"this_property": ["Our DFT code, r²SCAN single point with Bader charges (22 atoms, 360 k-points, spin-polarised): 53 s on 16 vCPUs (AMD EPYC)."]}}